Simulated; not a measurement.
{"formula": "Er3CuSnS7", "space_group": "P6_3", "property": "point defect", "of": {"defect": "V on Sn's site"}, "method": {"name": "DD-RSH-CAM supercell at one k-point, with the atoms held where r²SCAN left them after a search in PBEsol, and corrected for its size", "program": "VASP 6.6.1, with our DFT code for the band gap and the permittivities, and pydefect 0.10.1 for the correction", "known_error": "Only four levels of V to Ni in semiconductors were checked, which were 0.5 eV from measured ones on average and up to 1.2."}, "notes": ["Charges from +1 to −3 were calculated, in a supercell of 48 atoms whose images lie 9.6 Å apart. There, at one mean-value k-point, away from Γ, VASP relaxed 28 defect structures with PBEsol, and then, with r²SCAN, the best at each charge that the defect held. A relaxation stops, often at its first step in the second functional, once it is predicted to gain under 4 meV more in the first or 8 meV in the second, and that gain is counted. One that runs out of steps may have up to 50 meV left. The size correction (after Kumagai and Oba) uses a static permittivity of 14.8 to 16.1 by axis.", "Only the nearest neighbours are listed, so longer bonds may be left out.", "The remaining notes are on the crystal's structure and ground state.", "Er is calculated as trivalent, with its 4f electrons held in the core, so their moment and levels are left out. Its PAW file is pslibrary's, regenerated with an added f projector that was set by agreement with VASP.", "r²SCAN puts Cu's and Ag's filled d levels too high, so such a compound's gap is typically 0.6 to 1.1 eV too narrow, and can close.", "The ground state's values with spin–orbit coupling are our DFT code's without it, plus the changes that VASP finds in r²SCAN, since our DFT code can't add it with our PAW files that hold 4f electrons in the core."], "caution": "Some of these results are doubtful; see the notes after them.", "values": {"host_band_gap_eV": 2.87, "stable_charges": [1, 0, -1, -3], "transition_levels": [{"charges": "+1/0", "above_valence_band_eV": 0.04, "below_conduction_band_eV": 2.83}, {"charges": "0/-1", "above_valence_band_eV": 0.91, "below_conduction_band_eV": 1.96}, {"charges": "-1/-3", "above_valence_band_eV": 2.57, "below_conduction_band_eV": 0.3}]}, "structure": {"cell": {"a": 9.634, "c": 6.234}, "sites": [["Er", "6c", 0.1553, 0.3604, 0], ["Cu", "2a", 0, 0, 0.1217], ["Sn", "2b", "1/3", "2/3", 0.4358], ["S", "2b", "1/3", "2/3", 0.8182], ["S", "6c", 0.0817, 0.5592, 0.2521], ["S", "6c", 0.1191, 0.2628, 0.5859]], "relaxed_in": "r²SCAN", "starting_structure": "a calculated one from the Materials Project"}, "ground_state": {"method": "r²SCAN", "program": "our DFT code", "energy_above_hull_meV_per_atom": 31, "magnetic_order_without_4f_moments": "none"}, "notes_on_the_results": {"notes": ["VASP then ran DD-RSH-CAM on five of the defect's structures and on the perfect cell, with the atoms held. Those are the states that were stable in r²SCAN or might become so, with any other spin that lay lowest in PBEsol but that neither of the two could hold, and the hybrid hasn't tested any other charge. The valence-band top is the perfect cell's highest level, moved by r²SCAN's step from its k-point to the true top, and the gap of 2.9 eV is DD-RSH-CAM's by our DFT code. These values leave out spin–orbit coupling, which narrows the ground state's gap by 0.02 eV. The 4f electrons of Er are held in the core, so any band edge, level or trapping that they would bring is left out. DD-RSH-CAM's share of exact exchange falls from 100% at short range to 14% at long range, which is the inverse of the crystal's electronic permittivity, and is half way between at 0.4 Å. In our tests DD-RSH-CAM gives Cu₂O its measured gap, but makes those of CuCl, CuBr and CuI 0.5 to 0.8 eV too wide.", "As the Fermi level rises through the gap, the defect's charge goes from +1 to 0, then −1, then −3. (+1/0) lies 0.04 eV above the valence-band top and 2.83 eV below the conduction-band bottom. (0/−1) lies 0.91 eV above the valence-band top and 1.96 eV below the conduction-band bottom. (−1/−3) lies 2.57 eV above the valence-band top and 0.30 eV below the conduction-band bottom. It takes more than one electron at once (negative U), and there the charge −2 lies 0.16 eV higher.", "Counting from the valence-band top, the study from r²SCAN's energies, in HSE06's gap of 2.5 eV, has (+1/0) at 0.87 eV; (0/−1) at 1.23 eV; (−1/−3) at 2.26 eV. That puts (+1/0) 1.62 eV, (0/−1) 1.26 eV and (−1/−3) 0.22 eV below HSE06's conduction-band bottom.", "At a charge of +1, it has 4 S at 2.16 to 2.22 Å, where Sn had 4 S at 2.39 Å. At a charge of 0, with one unpaired electron and 84% of the atoms' spin on one V, it has 4 S at 2.22 to 2.28 Å, where Sn had 4 S at 2.39 Å. At a charge of −1, with two unpaired electrons and 93% of the atoms' spin on one V, it has 4 S at 2.30 to 2.34 Å, where Sn had 4 S at 2.39 Å. At a charge of −3, with two unpaired electrons and 92% of the atoms' spin on one V, it has 4 S at 2.30 to 2.40 Å, where Sn had 4 S at 2.39 Å, and lies 0.3 Å off the site, and one S atom has moved 0.7 Å towards the defect's site.", "Where V has a partly filled d or f shell, its levels are less sure, since its structures and spins come from semilocal functionals, and a hybrid too can misplace such a shell. That near the conduction-band bottom, and at so high a charge, (−1/−3) may not lie in the gap at all, given the error of the correction for the cell's size.", "The level (+1/0) lies so near the valence-band top that the charge +1 may not be stable. In the study in r²SCAN, the last electron at a charge of −3 is bound hardly more deeply, if at all, than one that traps itself in the perfect crystal, which gains perhaps 0.24 eV with its self-interaction avoided. So it may belong or pass to the host, and that charge may not be stable."]}, "run_times": {"this_property": ["Our DFT code, r²SCAN DFPT permittivity and Born charges with their ground state (24 atoms, 45 k-points, 288-point k-mesh for the field's response in a reduced basis): 13 min on 16 vCPUs (Intel Xeon).", "Our DFT code, RPA@r²SCAN dielectric matrix at one q-point with its ground state (24 atoms, 2 k-points, 2,090 empty bands, 100 eV screening cutoff): 2.5 min on 16 vCPUs (Intel Xeon).", "Our DFT code, DD-RSH-CAM single point (24 atoms, 36 k-points): 3.7 min on 16 vCPUs (AMD EPYC).", "Our DFT code, DD-RSH-CAM's screened stand-in single point with band energies (24 atoms, 36 k-points, bands at 2 k-points): 10 min on 16 vCPUs (Intel Xeon).", "Our DFT code, r²SCAN single point (24 atoms, 36 k-points): 29 s on 4 vCPUs (Intel Xeon).", "Our DFT code, HSE06 single point with band energies (24 atoms, 36 k-points, bands at 2 k-points): 4.6 min on 16 vCPUs (AMD EPYC).", "Our DFT code, r²SCAN single point with band energies (24 atoms, 45 k-points, bands at 4 k-points): 57 s on 4 vCPUs (Intel Xeon).", "Our DFT code, r²SCAN DFPT Γ-point phonons, permittivity and Born charges with their ground state (24 atoms, 45 k-points, 288-point k-mesh for the field's response in a reduced basis): 19 min on 16 vCPUs (AMD EPYC).", "pydefect, finite-size charge corrections, 34 runs: 2 to 3 s each on 4 vCPUs (AMD EPYC), summing to 79 s.", "Its runs, timed or not, include those on the perfect crystal, and the semilocal search for the defect's structures."]}}